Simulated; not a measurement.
{"formula": "K4(H6TeO6)(P4O12)·2H2O", "space_group": "C2/c", "property": "effective masses", "method": {"name": "r²SCAN without spin–orbit coupling or phonons, as the bare bands' conductivity masses, averaged over each edge's carriers at 300 K", "program": "The DFT code and BoltzTraP2 26.3.1", "known_error": "We have no test on bands as narrow as its holes', whose masses depend strongly on the functional, and whose real carriers often hop as small polarons, while in our tests the electrons' masses of 12 semiconductors were 8% off HSE06's."}, "notes": ["A carrier's mass is the harmonic mean over directions.", "The distance to the next band is the least at one k-point, among the states within 0.1 eV of the edge.", "A density-of-states mass gives the effective density of states at 300 K, and can lie under the conductivity mass where a band isn't parabolic.", "Values are capped at 50 mₑ. A heavier mass is only rough, and the interpolation's noise can make it far too light.", "Coordinates of k are in the reciprocal axes of the conventional cell.", "The remaining notes are on the crystal's structure and ground state.", "The gap in r²SCAN is typically 20 to 30% too narrow, by our tests."], "values": {"electron_mass_mₑ": 1.4, "electron_masses_by_direction_mₑ": {"along b": 1.3, "at 7° from a": 1.3, "at 7° from the normal to the ab plane": 1.8}, "electron_density_of_states_mass_mₑ": 1.3, "effective_density_of_conduction_states_at_300_K_per_cm3": 3.6e+19, "conduction_bottom_at": "Γ", "distance_to_the_next_conduction_band_eV": 0.0, "hole_mass_mₑ": 18, "hole_masses_by_direction_mₑ": {"along a": 7.6, "normal to the ab plane": 37, "along b": "over 50"}, "hole_density_of_states_mass_mₑ": 13, "effective_density_of_valence_states_at_300_K_per_cm3": 1.2e+21, "valence_top_at": "near k = (0.6, 0.11, 0.27)", "distance_to_the_next_valence_band_eV": 0.0}, "structure": {"cell": {"a": 9.714, "b": 11.409, "c": 17.082, "beta": 99.28}, "sites": [["K", "4e", 0, 0.0742, 0.25], ["K", "4e", 0, 0.7071, 0.25], ["K", "8f", 0.1706, 0.3788, 0.5689], ["H", "8f", 0.0274, 0.1576, 0.0954], ["H", "8f", 0.111, 0.3194, 0.9778], ["H", "8f", 0.1317, 0.129, 0.9265], ["H", "8f", 0.1444, 0.1188, 0.5972], ["H", "8f", 0.2205, 0.3266, 0.9226], ["P", "8f", 0.0097, 0.3548, 0.3651], ["P", "8f", 0.2042, 0.4359, 0.2636], ["Te", "4a", 0, 0, 0], ["O", "8f", 0.0354, 0.4032, 0.0626], ["O", "8f", 0.083, 0.2392, 0.3695], ["O", "8f", 0.0987, 0.1052, 0.0775], ["O", "8f", 0.1008, 0.4521, 0.3286], ["O", "8f", 0.1204, 0.0431, 0.925], ["O", "8f", 0.1235, 0.3393, 0.2045], ["O", "8f", 0.1312, 0.2904, 0.9271], ["O", "8f", 0.1306, 0.1228, 0.5383], ["O", "8f", 0.1628, 0.1198, 0.6984], ["O", "8f", 0.2074, 0.4487, 0.7238]], "relaxed_in": "r²SCAN", "starting_structure": "a measured one from the Crystallography Open Database"}, "ground_state": {"method": "r²SCAN", "program": "dft", "energy_above_hull_meV_per_atom": 28, "magnetic_order": "none"}, "notes_on_the_results": {"notes": ["Holes, whose edge lies at a point near k = (0.6, 0.11, 0.27): 7.60 mₑ along a, 36.8 normal to the ab plane and 110 along b, with a harmonic mean of 17.9. Their density-of-states mass, with all bands and valleys, is 13.1 mₑ. At the edge's own wavevector, the next band lies 0.05 eV lower. Among the states within 0.1 eV of the edge, that vertical distance falls to zero."]}, "run_times": {"this_property": ["r²SCAN single point with band energies, 6 runs (78 atoms, 12 k-points): from 19 s (bands at 1 k-point) to 2.4 min (bands at 320 k-points) on 16 vCPUs, summing to 7.0 min.", "BoltzTraP2, band interpolation and Boltzmann transport (78 atoms, 17 bands, 185 irreducible k-points): 6 s on 4 vCPUs (AMD EPYC).", "Together these used 1.9 vCPU-hours."]}}